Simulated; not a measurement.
{"material": "amorphous Ge₁₅Sb₁₂Se₄₇Te₂₆", "family": "infrared chalcogenide glasses", "design": {"base": "Se", "second": "Ge", "second_percent": 15, "third": "Sb", "third_percent": 12, "fourth": "Te", "fourth_percent": 26}, "nominal_atomic_percent": {"Ge": 15.0, "Sb": 12.0, "Se": 47.0, "Te": 26.0}, "method": "One cell of this glass, which learned potentials quenched from the melt and DFT then relaxed. One cell's values scatter about the glass's. The melts were cooled under a load, which was chosen to bring six trial glasses near their measured densities. So fast a quench leaves more disorder than a real glass has, and the composition may really crystallise or unmix. VASP then calculated the cells in r²SCAN+rVV10 at one k-point, without spin. A cell counts as relaxed if no force is over 0.15 eV/Å. A learned potential proposes how the ions follow a strain or a field, and directions in which it slides are pinned. That can leave one cell's modulus a fifth too high. The moduli are Voigt's averages, an upper bound. Neighbours are counted within 0.4 Å of the sum of their covalent radii but not across four-membered rings, and their means are over the atoms. The mean bond length averages each kind of bond's median. The formation energy is from the elements' crystals and molecules, whose runs had their own cutoff and k-meshes, with no correction. The electrons' responses are plain r²SCAN's. The spectrum is of independent electrons on a finer mesh, with the empty bands raised by HSE06's shift. Tauc's line is fitted where α is 100,000 to 400,000 per cm. The index is at 1550 nm, from that spectrum alone. The index leaves out the defects' absorption, below the Tauc gap or under 0.25 eV in r²SCAN. A nearly gapless cell's index can be a fifth from the others'.", "check_against_measurements": {"summary": "Against measurements on chalcogenide films and glasses, this method's mean error, and its root-mean-square error in a change, were: density 3% low and 4% (32 cases, and 1 with no value); Young's modulus 14% low and 20% (32 cases); index 7% high and 11% (18 cases); dielectric constant κ 4% high and 24% (8 cases, and 2 with no value); Tauc gap 22% low and 29% (27 cases). Over amorphous materials of all sorts, they were 1% high and 2% for 50 bond lengths, and 1% high and 13% for 53 coordination numbers. Between like materials the Tauc gap did no better than predicting no change. There were too few cases to judge dielectric constant κ. No formation energy or thermal conductivity was compared.", "properties": {"density": {"bar": "met", "least_change_taken_as_resolved": "10%"}, "Young's modulus": {"bar": "missed, with an error in a change of 20%, against a bar of 13% and 44% for predicting no change", "least_change_taken_as_resolved": "22%"}, "refractive index": {"bar": "missed, with an error in a change of 11%, against a bar of 3.5% and 22% for predicting no change", "least_change_taken_as_resolved": "13%"}, "mean bond length": {"bar": "missed, with an error in a change of 2.7% among films, against a bar of 2% and 22% for predicting no change", "least_change_taken_as_resolved": "4%"}, "mean coordination number": {"bar": "missed, with an error in a change of 13% (15% among films), against a bar of 10% and 69% for predicting no change", "least_change_taken_as_resolved": "17%"}}, "failed": {"Tauc gap, between like materials": "an error in a change of 29%, against a bar of 9% and 24% for predicting no change"}}, "atoms_in_the_cell": {"Ge": 15, "Sb": 12, "Se": 47, "Te": 26}, "density_g_per_cm3": 4.882, "youngs_modulus_gpa": 15.517, "mean_coordination": 2.44, "mean_bond_length_angstrom": 2.545, "formation_energy_ev_per_atom": -0.109, "refractive_index": 3.068, "tauc_gap_ev": 1.19, "bulk_modulus_gpa": 13.467, "shear_modulus_gpa": 5.932, "hse06_gap_between_levels_at_gamma_ev": 1.058, "failures": ["It gave no response to a field. The electrons didn't reach self-consistency."], "structure_from_the_learned_potential": {"cubic_cell_side_angstrom": 14.75, "positions_angstrom": {"Ge": [[12.723, 8.268, 5.273], [0.874, 9.336, 7.489], [14.712, 8.807, 1.933], [6.497, 4.38, 11.215], [1.358, 6.396, 14.27], [3.1, 10.08, 5.533], [5.657, 10.62, 11.648], [5.004, 13.201, 6.248], [6.081, 7.525, 11.454], [10.103, 5.437, 0.074], [2.255, 4.109, 1.804], [0.002, 12.047, 0.286], [11.916, 5.008, 7.131], [11.899, 1.523, 5.762], [13.932, 9.101, 13.274]], "Sb": [[6.069, 9.152, 3.036], [13.359, 11.122, 9.879], [10.231, 0.951, 0.872], [3.598, 12.278, 9.404], [5.512, 12.798, 2.439], [9.692, 3.242, 2.605], [0.339, 0.796, 1.789], [0.458, 1.332, 5.633], [3.973, 3.033, 4.682], [6.014, 0.667, 10.771], [13.034, 14.464, 12.219], [10.284, 2.735, 12.454]], "Se": [[1.55, 13.822, 0.247], [13.49, 8.338, 7.509], [0.236, 4.633, 0.666], [4.896, 10.881, 6.897], [0.531, 14.121, 3.939], [10.472, 14.727, 4.662], [3.538, 10.056, 3.223], [3.629, 14.323, 7.843], [3.382, 3.297, 7.182], [6.182, 12.049, 9.81], [13.374, 0.374, 7.228], [12.162, 2.047, 14.266], [4.903, 2.782, 11.871], [7.098, 11.371, 3.882], [9.157, 7.59, 14.656], [9.893, 10.868, 1.132], [2.77, 1.813, 1.592], [8.332, 3.31, 10.187], [11.487, 5.013, 1.928], [7.268, 13.891, 6.543], [14.595, 7.598, 3.961], [0.254, 7.202, 12.364], [6.855, 5.901, 13.014], [0.972, 9.806, 9.78], [10.916, 5.279, 12.615], [3.295, 5.471, 13.316], [12.593, 12.774, 14.44], [1.077, 11.218, 6.04], [11.394, 5.992, 9.247], [8.354, 3.845, 0.416], [2.682, 8.02, 6.668], [12.222, 9.703, 11.796], [0.988, 10.589, 13.471], [11.237, 6.382, 5.292], [6.194, 9.518, 0.457], [10.474, 9.613, 8.375], [10.435, 3.145, 6.732], [4.098, 8.818, 11.427], [7.661, 9.307, 11.761], [0.006, 13.044, 10.847], [0.033, 11.112, 2.476], [1.903, 4.537, 4.109], [3.932, 13.824, 4.304], [2.055, 7.968, 1.156], [12.859, 8.406, 0.52], [5.727, 6.029, 9.587], [13.394, 2.754, 4.357]], "Te": [[7.885, 5.659, 4.737], [7.071, 1.643, 5.965], [10.601, 11.613, 6.85], [10.763, 12.816, 11.222], [3.53, 14.153, 11.71], [4.44, 5.258, 0.91], [1.97, 1.397, 9.88], [9.95, 14.731, 9.418], [7.188, 0.35, 2.384], [5.132, 5.586, 4.184], [7.591, 11.622, 0.027], [11.929, 2.0, 10.175], [4.612, 12.108, 13.491], [11.794, 14.007, 2.469], [8.836, 5.946, 9.16], [14.466, 4.356, 7.159], [11.523, 10.459, 4.469], [13.939, 3.938, 11.608], [9.473, 8.635, 2.215], [0.878, 1.861, 12.341], [7.756, 0.01, 12.914], [8.039, 8.766, 8.376], [7.654, 8.26, 5.661], [6.005, 1.132, 0.023], [5.856, 3.066, 7.96], [0.443, 5.374, 9.577]]}}, "structure_relaxed_by_dft": {"cubic_cell_side_angstrom": 14.825, "positions_angstrom": {"Ge": [[12.785, 8.389, 5.337], [0.867, 9.476, 7.621], [14.748, 8.918, 1.988], [6.523, 4.415, 11.276], [1.266, 6.459, 14.389], [3.124, 10.186, 5.626], [5.73, 10.724, 11.681], [5.134, 13.281, 6.242], [6.139, 7.597, 11.472], [10.118, 5.399, 0.105], [2.28, 4.117, 1.782], [14.763, 12.131, 0.308], [12.077, 5.093, 7.199], [11.992, 1.634, 5.758], [13.927, 9.171, 13.431]], "Sb": [[5.995, 9.168, 3.049], [13.407, 11.158, 10.031], [10.355, 0.811, 0.769], [3.689, 12.309, 9.322], [5.456, 12.822, 2.385], [9.582, 3.064, 2.513], [0.313, 0.842, 1.799], [0.492, 1.374, 5.669], [4.101, 2.928, 4.645], [5.959, 0.643, 10.756], [13.023, 14.445, 12.351], [10.479, 2.707, 12.547]], "Se": [[1.448, 13.934, 0.203], [13.538, 8.496, 7.59], [0.218, 4.635, 0.719], [5.011, 10.957, 6.905], [0.603, 14.248, 3.947], [10.476, 0.16, 4.659], [3.467, 10.107, 3.307], [3.809, 14.43, 7.865], [3.482, 3.121, 7.179], [6.248, 12.2, 9.866], [13.425, 0.403, 7.198], [12.302, 2.068, 14.419], [4.918, 2.816, 11.881], [7.081, 11.387, 3.811], [9.427, 7.637, 14.721], [9.892, 10.847, 1.11], [2.761, 1.815, 1.523], [8.419, 3.382, 10.276], [11.428, 4.839, 1.996], [7.411, 13.913, 6.546], [14.673, 7.739, 4.039], [0.018, 7.197, 12.526], [6.856, 5.97, 13.053], [0.943, 9.846, 9.941], [11.041, 5.246, 12.748], [3.205, 5.596, 13.374], [12.565, 12.743, 14.569], [1.164, 11.399, 6.227], [11.528, 5.991, 9.349], [8.309, 3.875, 0.353], [2.682, 8.16, 6.82], [12.215, 9.818, 11.964], [0.945, 10.624, 13.62], [11.34, 6.469, 5.39], [6.143, 9.478, 0.449], [10.479, 9.533, 8.402], [10.565, 3.259, 6.783], [4.176, 8.917, 11.389], [7.722, 9.374, 11.766], [14.792, 13.073, 11.029], [0.018, 11.23, 2.517], [2.038, 4.478, 4.125], [3.966, 13.859, 4.342], [1.995, 8.011, 1.217], [12.863, 8.495, 0.629], [5.802, 6.082, 9.627], [13.524, 2.792, 4.337]], "Te": [[8.003, 5.59, 4.706], [7.19, 1.59, 6.003], [10.756, 11.618, 6.998], [10.743, 12.958, 11.22], [3.465, 14.224, 11.638], [4.42, 5.309, 0.844], [1.915, 1.342, 9.861], [10.042, 0.147, 9.414], [7.124, 0.288, 2.259], [5.268, 5.472, 4.187], [7.521, 11.566, 0.044], [12.076, 2.0, 10.219], [4.662, 12.204, 13.506], [11.809, 14.082, 2.598], [8.978, 5.882, 9.236], [14.628, 4.479, 7.171], [11.377, 10.466, 4.532], [14.152, 3.982, 11.553], [9.496, 8.657, 2.271], [0.984, 1.923, 12.378], [7.663, 0.029, 12.925], [8.027, 8.794, 8.321], [7.782, 8.202, 5.633], [5.912, 1.166, 14.778], [5.94, 3.029, 7.963], [0.544, 5.531, 9.59]]}}, "run_times": ["melt and quench on a learned NEP in LAMMPS, and an anneal on PET-MAD-S 1.6, 6 runs (100 atoms): 1,100 to 1,349 s each on 4 vCPUs (AMD EPYC).", "r²SCAN+rVV10 relaxation in VASP, 6 runs (100 atoms): 616 to 1,722 s each on 16 vCPUs (AMD EPYC).", "r²SCAN response to a field in VASP (100 atoms): 1,303 s on 16 vCPUs (Intel Xeon).", "r²SCAN+rVV10 force constants in VASP (100 atoms): 837 s on 16 vCPUs (AMD EPYC).", "r²SCAN+rVV10 elastic constants in VASP, 6 runs (100 atoms): 761 to 1,040 s each on 16 vCPUs (AMD EPYC, Intel Xeon).", "HSE06 levels in VASP, 4 runs (100 atoms): 176 to 271 s each on 16 vCPUs (AMD EPYC).", "r²SCAN optical spectrum in VASP, 4 runs (100 atoms): 821 to 861 s each on 16 vCPUs (AMD EPYC).", "r²SCAN response to a field in VASP, with no result, 3 runs: 78 to 6,042 s each on 16 vCPUs (AMD EPYC, Intel Xeon)."]}